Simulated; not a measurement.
{"formula": "CoRh2Te2", "space_group": "Ibam", "property": "Bader charges", "method": {"name": "r²SCAN, with Bader's analysis of the density", "program": "our DFT code", "known_error": "In our tests on over 100 crystals, our DFT code's and VASP's mean charges of an element differed by 0.01 e in the median, and by about 0.3 e at most, in perchlorates, where our DFT code's match a calculation with all the electrons."}, "notes": ["A Bader charge is not an oxidation state: in a salt it's usually smaller, and in an alloy it also counts how the atoms share the space.", "Our own script averages the atoms' charges, and gives any maximum of the density on a bond between two like atoms of a non-metal or metalloid to those atoms.", "Electrons between the atoms, as in an electride, count as an atom's unless the density has a maximum there.", "The values leave out spin–orbit coupling.", "The remaining notes are on the crystal's structure and ground state.", "r²SCAN can give a metal moments that are too large, or that the real one lacks, and can choose the wrong order.", "r²SCAN puts the magnetic metals Cr, Fe and Co too low in energy beside many of their compounds, so this crystal's energy above the hull may be too high."], "values": {"mean_charges_e": {"Co": 0.11, "Rh": -0.21, "Te": 0.15}, "mean_basin_volumes_Å3": {"Co": 11.3, "Rh": 16.9, "Te": 20.8}}, "structure": {"cell": {"a": 6.216, "b": 10.905, "c": 5.117}, "sites": [["Co", "4a", 0, 0, 0.25], ["Rh", "8j", 0.1387, 0.3941, 0], ["Te", "8j", 0.2307, 0.1481, 0]], "relaxed_in": "r²SCAN", "starting_structure": "a calculated one from the Alexandria database"}, "ground_state": {"method": "r²SCAN", "program": "our DFT code", "energy_above_hull_meV_per_atom": 149, "magnetic_order": "antiferromagnetic"}, "run_times": {"this_property": ["Our DFT code, r²SCAN single point with Bader charges (20 atoms, 252 k-points, spin-polarised): 64 s on 16 vCPUs (AMD EPYC)."]}}